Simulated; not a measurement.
{"formula": "Fe2Pd3Pt", "space_group": "Cmmm", "property": "magnetocrystalline anisotropy and orbital moments", "method": {"name": "r²SCAN with spin–orbit coupling, in the projected form, by second variation, summed by tetrahedra", "program": "dft", "known_error": "On 20 ferromagnetic metals in our tests, given their measured structures and orders, it had the measured easy direction for 16 and the anisotropy constant within a factor of two for 10, but another order can reverse its sign. r²SCAN has no unique form for spins that can tilt. On 60 random magnets with small cells, in the DFT code but with smearing, older PAW data and coarser k-meshes, the spin–orbit part in its multicollinear form, which we trust less, differed from the projected form's by a median of 21%, and had the other sign for 6. In the projected form, second variation came within 10% of self-consistent runs for 56 of the 58 of those that had both."}, "notes": ["The anisotropy field is 2K/M, the magnetic hardness is √(K/μ₀M²), and the bound on the energy product is for a coercivity as large as that field.", "With so heavy an element, second variation can be a third off a self-consistent result.", "The anisotropy is for 0 K, and includes the dipolar energy. We haven't tested the orbital moments against measurements.", "An element's sites are numbered as they come in the structure.", "The remaining notes are on the crystal's structure and ground state.", "r²SCAN puts the magnetic metals Cr, Fe and Co too low in energy beside many of their compounds, so one that has been made can seem unstable, most of all where that element is among its competing phases.", "r²SCAN can give a metal moments that are too large, or that the real one lacks, and can choose the wrong order."], "structure": {"cell": {"a": 3.859, "b": 11.498, "c": 3.851}, "sites": [["Fe", "4i", 0, 0.3339, 0], ["Pd", "2c", 0.5, 0, 0.5], ["Pd", "4j", 0, 0.1697, 0.5], ["Pt", "2a", 0, 0, 0]], "relaxed_in": "r²SCAN", "starting_structure": "a calculated one from the Alexandria database"}, "values": {"anisotropy_constant_MJ_per_m3": 1.47, "anisotropy_energy_meV_per_magnetic_atom": 0.39, "easy_axis": "c", "direction_is_clear_of_the_k_point_error": true, "anisotropy_field_T": 3.4, "magnetic_hardness_parameter": 1.25, "bound_on_the_energy_product_kJ_per_m3": 234, "spin_magnetisation_T": 1.08, "orbital_moments_μB": {"spins along c": {"Fe": 0.069, "Pd1": 0.027, "Pd2": 0.03, "Pt": 0.099}, "spins along b": {"Fe": 0.05, "Pd1": 0.012, "Pd2": 0.032, "Pt": 0.101}}}, "ground_state": {"method": "r²SCAN", "program": "dft", "energy_above_hull_meV_per_atom": 37, "magnetic_order": "ferromagnetic"}, "notes_on_the_results": {"notes": ["Spin–orbit coupling is added to the collinear state by second variation. In r²SCAN the spin moments within atomic spheres are Fe 3.41, Pd1 0.36, Pd2 0.35, Pt 0.37 μB. The magnetic atoms are taken to be those of Fe.", "The easiest direction is c. Spins along b cost 0.391 meV per magnetic atom more, and along a, the hardest, 0.393. The barrier between the first two is K = 1.47 MJ/m³, to within about 0.25 from the k-points and how they are summed.", "In meV per magnetic atom, the energy along b less that along c is made of +0.277 from spin–orbit coupling in second variation with smearing, +0.132 from removing the smearing and −0.018 from the dipolar fields between the atoms (without a sample's shape). Half the change in each element's spin–orbit energy is Fe +0.522, Pd +0.083, Pt −0.373. That splits what two elements cause together equally between them, and would add up to the first part if second order were exact.", "Orbital moments are means over a site's atoms, projected on orthogonalised (Löwdin) atomic orbitals, in second variation, and positive where parallel to the atom's spin.", "The dipolar part is summed over the spin density of the run without spin–orbit coupling. It leaves out each atom's field on itself, taking an atom to be all the points that lie nearest to it.", "In its projected form, r²SCAN sees the spin density only along the direction that is being tested, so a tilt of the spins away from that direction has no exchange field.", "The finest k-mesh has 16,200 points. The directions' energies are summed on it by tetrahedra, which have no smearing but converge more slowly with the k-mesh. The density, the spin and orbital moments and the elements' shares have a Gaussian smearing of 0.1 eV. The PAW data and the cutoff, of 627 eV, are the defaults of the DFT code."]}, "run_times": {"this_property": ["r²SCAN single point (6 atoms, 600 k-points, spin-polarised): 30 s on 4 vCPUs (Intel Xeon).", "NumPy and SciPy, dipolar sum over the spin density: 2 s on 4 vCPUs (Intel Xeon).", "r²SCAN single point with force-theorem magnetic anisotropy, continued from the converged state, 2 runs (6 atoms, 600 k-points, spin-polarised): 3.8 min (4,800-point k-mesh for the non-self-consistent bands) and 11 min (16,200-point k-mesh for the non-self-consistent bands) on 4 vCPUs (Intel Xeon).", "Together these used 62 vCPU-minutes."]}}